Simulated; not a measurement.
{"formula": "SrSiO3", "space_group": "P2_1/c", "property": "point defect", "of": {"defect": "Li on Sr's site", "site": ["Sr", "4e", 0.2151, 0.0994, 0.1256]}, "method": {"name": "DD-RSH-CAM supercell at one k-point, with the atoms held where r²SCAN left them after a search in PBEsol, and corrected for its size", "program": "VASP 6.6.1, with our DFT code for the band gap and the permittivities, and pydefect 0.10.1 for the correction", "known_error": "Four deep acceptors' levels were 0.4 to 1.2 eV deeper than measured."}, "notes": ["VASP then ran DD-RSH-CAM on four of the defect's structures and on the perfect cell, with the atoms held. Those are the states that were stable in r²SCAN or might become so, and the hybrid hasn't tested any other charge. The valence-band top is the perfect cell's highest level, moved by r²SCAN's step from its k-point to the true top, and the gap of 8.8 eV is DD-RSH-CAM's by our DFT code. DD-RSH-CAM's share of exact exchange falls from 100% at short range to 35% at long range, which is the inverse of the crystal's electronic permittivity, and is half way between at 0.3 Å.", "This Li has no valence electron left to give once the defect's charge is −1, so at +1 the further holes are on the host's atoms. Only the nearest neighbours are listed, so longer bonds may be left out.", "The remaining notes are on the crystal's structure and ground state.", "The measured crystal that matches it was made under high pressure, and may be only metastable at normal pressure.", "A real form can lie above another if it is made at high pressure or temperature. DFT can also misrank two forms, as r²SCAN puts rutile above anatase, and hcp Co above bcc.", "The gap in r²SCAN is typically 20 to 30% too narrow, by our tests."], "caution": "Some of these results are doubtful; see the notes after them.", "values": {"host_band_gap_eV": 8.76, "stable_charges": [1, 0, -1], "further_charges_may_be_stable": true, "transition_levels": [{"charges": "+1/0", "above_valence_band_eV": 1.96, "below_conduction_band_eV": 6.8}, {"charges": "0/-1", "above_valence_band_eV": 2.35, "below_conduction_band_eV": 6.41}]}, "structure": {"cell": {"a": 7.476, "b": 6.079, "c": 13.487, "beta": 117}, "sites": [["Sr", "4e", 0.2151, 0.0994, 0.1256], ["Sr", "4e", 0.2565, 0.5907, 0.3404], ["Si", "4e", 0.1586, 0.0881, 0.4081], ["Si", "4e", 0.4505, 0.6498, 0.1183], ["O", "4e", 0.0122, 0.6163, 0.8529], ["O", "4e", 0.0564, 0.176, 0.8997], ["O", "4e", 0.3072, 0.0898, 0.3441], ["O", "4e", 0.318, 0.0596, 0.5422], ["O", "4e", 0.3979, 0.629, 0.5471], ["O", "4e", 0.4333, 0.6737, 0.2312]], "relaxed_in": "r²SCAN", "starting_structure": "a measured one from the Crystallography Open Database"}, "ground_state": {"method": "r²SCAN", "program": "our DFT code", "energy_above_hull_meV_per_atom": 26, "magnetic_order": "none"}, "notes_on_the_results": {"notes": ["Charges from +1 to −1 were calculated, in a supercell of 80 atoms whose images lie 9.6 Å apart. There, at one mean-value k-point, away from Γ, VASP relaxed ten defect structures with PBEsol, and then, with r²SCAN, the best at each charge that the defect held. A relaxation stops, often at its first step in the second functional, once it is predicted to gain under 4 meV more in the first or 8 meV in the second, and that gain is counted. One that runs out of steps may have up to 50 meV left. The size correction (after Kumagai and Oba) uses a static permittivity of 7.5 to 10.2 by axis. Of two sites it is on the one that is lowest at a charge of −1, by 0.16 eV in PBEsol. Its other charges were started only there, and on another site its levels may differ.", "As the Fermi level rises through the gap, the defect's charge goes from +1 to 0, then −1. (+1/0) lies 1.96 eV above the valence-band top and 6.80 eV below the conduction-band bottom. (0/−1) lies 2.35 eV above the valence-band top and 6.41 eV below the conduction-band bottom.", "Counting from the valence-band top, the study from r²SCAN's energies, in HSE06's gap of 6.5 eV, has (0/−1) at 1.59 eV. That puts (0/−1) 4.91 eV below HSE06's conduction-band bottom. That study's energy at a charge of 0 isn't plain r²SCAN's, whose self-interaction tends to spread a carrier. The trapped hole's energy is taken from its orbital, as calculated in the same structure without that carrier.", "At a charge of −1, it has 3 O at 1.90 to 2.05 Å, where Sr had 8 O at 2.50 to 3.05 Å (of which 5 O are now 3.07 to 3.34 Å away), and lies 0.7 Å off the site. At a charge of 0, with one unpaired electron and 90% of the atoms' spin on two O, it has 5 O at 1.88 to 3.10 Å, where Sr had 8 O at 2.50 to 3.05 Å (of which 3 O are now 3.17 to 3.41 Å away), and lies 0.7 Å off the site. At a charge of +1, it has 3 O at 1.92 to 2.00 Å, where Sr had 8 O at 2.50 to 3.05 Å (of which 5 O are now 2.95 to 3.73 Å away), and lies 0.8 Å off the site, and one O atom has moved 1.2 Å off its site, and two O have formed a bond of 1.53 Å.", "At a charge of 0, DD-RSH-CAM leaves a force of 1.4 eV/Å, net of any in the perfect cell, on an atom, so that state might gain up to some tenths of an eV by relaxing. With self-interaction taken out, the study in r²SCAN traps a hole 1.59 eV from the valence-band top, at a charge of 0. Methods can differ by half an eV or more on such a carrier, even on one structure.", "No starting structure put a second hole into the first one's distortion, so a state with two may lie lower than any here, which would deepen its level or add one.", "In the study in r²SCAN, the last hole at a charge of +1 is bound hardly more deeply, if at all, than one that traps itself in the perfect crystal, which gains 1.01 eV with its self-interaction avoided. So it may belong or pass to the host, and that charge may not be stable. In our tests on nine oxides of Zn, Cd or main-group metals, DD-RSH-CAM's gap was always wider than the measured one, by 0.7 eV on average. So this gap may be too wide, and levels may lie nearer one edge or both than is given.", "The remaining notes are on the crystal's structure and ground state.", "The crystal lies 26 meV per atom above another structure of this formula, a measured one (COD 2006166) in space group C2/c."]}, "run_times": {"this_property": ["Our DFT code, r²SCAN DFPT permittivity and Born charges with their ground state (40 atoms, 18 k-points, further k-points of its own for the field's response): 40 s on 16 vCPUs (AMD EPYC).", "Our DFT code, RPA@r²SCAN dielectric matrix at one q-point with its ground state (40 atoms, 2 k-points, 2,278 empty bands, 100 eV screening cutoff): 3.0 min on 16 vCPUs (Intel Xeon).", "Our DFT code, DD-RSH-CAM single point (40 atoms, 12 k-points): 4.3 min on 16 vCPUs (Intel Xeon).", "Our DFT code, DD-RSH-CAM's screened stand-in single point with band energies (40 atoms, 12 k-points, bands at 1 k-point): 1.8 min on 16 vCPUs (AMD EPYC).", "Our DFT code, r²SCAN single point (40 atoms, 18 k-points): 12 s on 4 vCPUs (AMD EPYC 9R45).", "Our DFT code, HSE06 single point with band energies (40 atoms, 12 k-points, bands at 1 k-point): 93 s on 16 vCPUs (Intel Xeon).", "Our DFT code, r²SCAN single point with band energies (40 atoms, 36 k-points, bands at 4 k-points): 27 s on 4 vCPUs (Intel Xeon 6975P-C).", "Our DFT code, r²SCAN DFPT Γ-point phonons, permittivity and Born charges with their ground state (40 atoms, 18 k-points, further k-points of its own for the field's response): 2.2 min on 16 vCPUs (AMD EPYC).", "pydefect, finite-size charge corrections, 22 runs: 2 to 4 s each on 4 vCPUs, summing to 54 s.", "Its runs, timed or not, include those on the perfect crystal, and the semilocal search for the defect's structures."]}}